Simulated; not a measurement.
{"formula": "Eu(ClO4)3", "space_group": "P6_3/m", "property": "dielectric response", "method": {"name": "PBEsol+U (U = 8.8 eV on Eu) perturbation theory, at 0 K, in its magnetic order and averaged over that order's domains", "program": "dft", "known_error": "In our tests of PBEsol on magnetic insulators, nearly all with a U, the electronic permittivity was typically 17% above the measured one (17 crystals, whose mean errors ran from 5 to 40%), and the static one typically 15% off, mostly too high, and at worst by about 43% (19, many measured at room temperature)."}, "notes": ["The indices and the reflectance, at normal incidence, hold well below the gap and above the vibrations, and the polarisability is by Clausius and Mossotti's relation. A single permittivity is a mean over directions, and the single index and the reflectance follow from the mean electronic permittivity. The principal indices are listed lowest first, and the birefringence is their spread.", "Tensors have x along a and y in the plane of a and b, and a Born tensor is that of the atom at its site's listed position, with a row for each direction of the field. An element's sites are numbered in the structure's order.", "The listed frequencies are harmonic, at Γ and transverse, with each degenerate set given once. Stability away from Γ wasn't calculated.", "The remaining notes are on the crystal's structure and ground state.", "r²SCAN puts Eu's filled 4f levels too high, which narrows the gap of a compound of divalent Eu or closes it, and its volume can be 5% too small. It also binds trivalent Eu too weakly, by about 0.6 eV for each Eu atom beyond its usual error, in our test against measurement.", "Beside the open 4f shell of trivalent Ce, Eu or Yb, the gap in r²SCAN usually opens at the 4f levels, and was 4 to 8 times too narrow in our tests on five oxides.", "r²SCAN can choose the wrong magnetic order, or give one to a crystal that really has none."], "caution": "The crystal's structure or ground state is in some doubt; see the notes after the results.", "values": {"static_permittivity": 7.85, "electronic_permittivity": 2.74, "ionic_permittivity": 5.1, "refractive_index": 1.66, "principal_refractive_indices": [1.634, 1.634, 1.7], "birefringence": 0.067, "reflectance_below_the_gap": 0.061, "electronic_polarisability_Å3_per_formula_unit": 19.0, "static_permittivity_tensor": [[6.84, 0, 0], [0, 6.84, 0], [0, 0, 9.87]], "electronic_permittivity_tensor": [[2.67, 0, 0], [0, 2.67, 0], [0, 0, 2.89]], "born_charges_e": [{"site": "Eu", "mean": 4.68, "tensor": [[4.25, -0.6, 0], [0.6, 4.25, 0], [0, 0, 5.54]]}, {"site": "Cl", "mean": 3.71, "tensor": [[2.8, 0.31, 0], [-0.64, 4.22, 0], [0, 0, 4.1]]}, {"site": "O1", "mean": -1.37, "tensor": [[-1.24, -1.11, 0], [-0.63, -2.11, 0], [0, 0, -0.75]]}, {"site": "O2", "mean": -0.88, "tensor": [[-1.12, -0.35, 0], [-0.28, -0.86, 0], [0, 0, -0.65]]}, {"site": "O3", "mean": -1.51, "tensor": [[-1.52, -0.21, 1.04], [-0.21, -0.74, 0.2], [1.15, 0.15, -2.28]]}], "infrared_active_frequencies_cm-1": [107, 126, 138, 140, 166, 166, 425, 433, 582, 596, 605, 945, 1012, 1036, 1249], "permittivity_that_each_adds": [1.18, 1.79, 0.01, 0.86, 0.23, 0.34, 0.01, 0.0, 0.05, 0.01, 0.01, 0.03, 0.28, 0.25, 0.05], "other_optical_frequencies_cm-1": [55, 66, 68, 73, 77, 113, 118, 119, 124, 127, 128, 145, 150, 154, 161, 170, 180, 182, 191, 193, 424, 437, 438, 439, 440, 441, 581, 587, 590, 593, 594, 598, 599, 602, 603, 944, 944, 961, 985, 994, 1011, 1030, 1052, 1124, 1240, 1250, 1287], "highest_polar_longitudinal_frequency_cm-1": 1275}, "structure": {"cell": {"a": 9.317, "c": 5.79}, "sites": [["Eu", "2c", "1/3", "2/3", 0.25], ["Cl", "6h", 0.3876, 0.0945, 0.25], ["O", "6h", 0.0241, 0.4696, 0.25], ["O", "6h", 0.2134, 0.0176, 0.25], ["O", "12i", 0.2007, 0.7451, 0.5476]], "relaxed_in": "r²SCAN", "starting_structure": "a measured one from the Crystallography Open Database"}, "ground_state": {"method": "r²SCAN", "program": "dft", "energy_above_hull_meV_per_atom": 124, "magnetic_order": "ferromagnetic", "kind_of_order_is_decided_in_this_method": false}, "notes_on_the_results": {"notes": ["In r²SCAN the gap is under 0.3 eV, so the crystal was relaxed again in PBEsol+U, with a U of 8.8 eV on Eu. These results are for that crystal, and the structure that is given is the one from which it began. The new cell is 0.5% smaller, and its gap on the k-mesh is 1.71 eV.", "Of the 5.10 that the ions add to the mean permittivity, 1.79 comes from the vibration at 126 cm⁻¹ (kinetic energy 56% Eu and 38% O), 1.18 from that at 107 cm⁻¹ (53% O, 29% Eu and 18% Cl) and 0.86 from that at 140 cm⁻¹ (61% O, 19% Cl and 19% Eu). The polar vibrations' mean frequency, weighted by what each adds and taken over inverse squares, is 135 cm⁻¹.", "The lowest optical vibration's kinetic energy is 97% O, and the highest one's 57% O and 43% Cl.", "The structure's symmetry forbids piezoelectricity.", "The remaining notes are on the crystal's structure and ground state.", "Learned potentials relaxed some other structures of this formula and put them higher, and DFT didn't calculate them, so one may still be lower.", "Its Eu has a moment of about 6 μB, which marks it as trivalent, or nearly so. The real trivalent ion has no moment in its ground state, since its orbital moment, which is left out here, cancels its spin. r²SCAN also puts its one empty majority-spin 4f level at or just above the Fermi level, which closes any real gap or makes it far too narrow.", "The magnetic order is undecided, since the lowest states are too close to rank with confidence.", "A distortion to a lower symmetry shifts atoms by up to 0.02 Å, which is averaged out in the structure that is given."]}, "run_times": {"this_property": ["PBEsol+U single point, 2 runs (32 atoms, 24 k-points, spin-polarised): 40 to 44 s each on 4 vCPUs (Intel Xeon).", "PBEsol+U search for the lowest filling of the orbitals (32 atoms, 9 k-points, spin-polarised, light settings): 4.0 min on 4 vCPUs (Intel Xeon).", "PBEsol+U relaxation, 2 runs (32 atoms, spin-polarised): 20 s (24 k-points, 8 steps) and 48 s (96 k-points, 2 steps) on 16 vCPUs.", "PBEsol+U single point with band energies, 2 runs (32 atoms, 96 k-points, spin-polarised): 24 s (bands at 74 k-points) and 50 s (bands at 34 k-points) on 16 vCPUs.", "PBEsol+U DFPT Γ-point phonons, permittivity and Born charges with their ground state (32 atoms, 45 k-points, 96-point k-mesh for the field's response in a reduced basis, spin-polarised): 1.9 h on 16 vCPUs (Intel Xeon).", "Together these used 31 vCPU-hours."]}}